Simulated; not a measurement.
{"formula": "YBi(BO3)2", "space_group": "R-3", "property": "elastic stiffness", "method": {"name": "r²SCAN, from the stresses under strains of about 1% with the atoms relaxed, at 0 K", "program": "dft", "known_error": "In our tests of r²SCAN on semiconductors and insulators without moments, the bulk modulus was typically 6% from the measured one (167 crystals), and the shear modulus 4%, mostly too high (57)."}, "notes": ["The constants are the independent ones, in Voigt's notation, with x along a and y in the plane of a and b.", "The first three moduli are a polycrystal's, as Hill's means of Reuss's and Voigt's bounds, and they give the sound speeds and the Debye temperature. The hydrostatic bulk modulus is a single crystal's, in the limit of zero pressure. The minimum conductivity is Cahill's estimate of what vibrations alone would carry in the same solid fully disordered, at high temperature, and isn't the crystal's.", "An elastically stable crystal can still have unstable vibrations.", "The values leave out spin–orbit coupling.", "The remaining notes are on the crystal's structure and ground state.", "With spin–orbit coupling a gap in r²SCAN is usually too narrow, so it needn't be nearer the real one than the gap without."], "values": {"bulk_modulus_GPa": 139, "shear_modulus_GPa": 52.7, "young_modulus_GPa": 140, "poisson_ratio": 0.33, "elastically_stable": true, "elastic_constants_GPa": {"C11": 250, "C12": 113, "C13": 106, "C33": 149, "C44": 58.0, "C14": 27.1, "C15": -1.8}, "density_g_per_cm3": 5.54, "hydrostatic_bulk_modulus_GPa": 133, "bulk_modulus_bounds_GPa": [133, 145], "shear_modulus_bounds_GPa": [47.2, 58.3], "universal_anisotropy_index": 1.3, "bulk_over_shear_modulus": 2.64, "young_moduli_along_x_y_z_GPa": [145, 145, 86.4], "linear_compressibilities_along_x_y_z_per_TPa": [1.35, 1.35, 4.8], "longitudinal_sound_speed_km_per_s": 6.14, "transverse_sound_speed_km_per_s": 3.08, "mean_sound_speed_km_per_s": 3.46, "debye_temperature_K": 444, "minimum_lattice_thermal_conductivity_W_per_m_K": 1.3}, "structure": {"cell": {"a": 5.052, "c": 16.888}, "sites": [["Y", "3a", 0, 0, 0], ["Bi", "3b", 0, 0, 0.5], ["B", "6c", 0, 0, 0.2512], ["O", "18f", 0.0155, 0.2802, 0.7485]], "relaxed_in": "r²SCAN", "starting_structure": "a calculated one, made by putting other elements into a structure from the Materials Project or the Crystallography Open Database and relaxing it with the learned potential PET-OMat"}, "ground_state": {"method": "r²SCAN", "program": "dft", "energy_above_hull_meV_per_atom": 23, "magnetic_order": "none"}, "notes_on_the_results": {"notes": ["The remaining notes are on the crystal's structure and ground state.", "Without spin–orbit coupling, a wide gap in r²SCAN of an oxide of Bi is typically within about 10% of the measured edge of absorption."]}, "run_times": {"this_property": ["r²SCAN relaxation in a fixed cell for the elastic constants, 5 runs (10 atoms, 196 k-points): from 6 s (1 step) to 88 s (4 steps) on 4 vCPUs, summing to 2.5 min."]}}